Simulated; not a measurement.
{"formula": "SrHgPb", "space_group": "P6_3mc", "property": "surface energy and work function", "of": {"face": "(1 0 -1 2)", "terminations": ["Hg, with Pb at 0.56 Å and 2 Sr at 0.84 Å beneath it as cut", "Pb, with Hg at 0.56 Å and 2 Sr at 0.72 Å beneath it as cut"]}, "method": {"name": "r²SCAN on a slab", "program": "dft", "known_error": "In our r²SCAN tests, work functions were 0.2 eV too low on average and up to 0.7 (37 faces of 16 crystals), and five elements' mean surface energies within 21% of measurement; compounds' are untested."}, "notes": ["The surface stress is rough: in our test on one face of a metal, it went from 0.8 to 1.9 N/m with the mesh and the thickness.", "The cut breaks 9.9 Sr–Hg (3.33 to 3.87 Å), 9.9 Sr–Pb (3.41 to 3.76 Å), 6.6 Hg–Pb (3.01 to 3.38 Å) and 3.3 Sr–Sr (4.15 Å) bonds per nm², for the two new faces together.", "The slab's two sides differ, so its energy and stress are their means, and any pair of numbers is in the order of the terminations.", "The slab is bare and stoichiometric. A learned potential (PET-OMat) chose its cut and starting positions, from which r²SCAN relaxed it, with its middle held. A reconstruction may have been missed, and no other thickness was tried.", "The values leave out spin–orbit coupling."], "caution": "Some of these results are doubtful; see the notes after them.", "structure": {"cell": {"a": 5.047, "c": 8.3}, "sites": [["Sr", "2a", 0, 0, 0], ["Hg", "2b", "1/3", "2/3", 0.1933], ["Pb", "2b", "1/3", "2/3", 0.7864]], "relaxed_in": "r²SCAN", "starting_structure": "a calculated one from the Materials Project", "slab": {"atoms": 30, "thickness_A": 15.0, "surface_cell": {"a": 5.05, "b": 12.05, "gamma": 90.0}}}, "values": {"mean_surface_energy_J_per_m2": 0.53, "work_function_eV": [3.32, 3.64], "mean_tensile_surface_stress_averaged_over_directions_N_per_m": 0.5, "outer_atoms_move_out_from_slab_middle_A": [{"Hg": -0.52}, {"Pb": 0.13}]}, "ground_state": {"method": "r²SCAN", "program": "dft", "energy_above_hull_meV_per_atom": 0, "magnetic_order": "none"}, "notes_on_the_results": {"notes": ["Relaxing moves Hg atoms by up to 1.2 Å, so the values are of a face that has rearranged, and may no longer end as it was cut.", "Another cut of this face gives 0.59 J/m², as the mean of its two sides.", "The remaining notes are on the crystal's structure and ground state.", "Learned potentials relaxed some other structures of this formula and put them higher, and DFT didn't calculate them, so one may still be lower.", "Spin–orbit coupling takes the ground state's density of states at the Fermi level from 0.12 to 0.16 per eV per atom."]}, "run_times": {"this_property": ["The learned potential PET-OMat, first guess at the structure, which DFT may not use (6 atoms): 10 s on 4 vCPUs (AMD EPYC).", "The learned potential PET-OMat, screening and relaxations of candidate slabs, 3 runs (at most 112 atoms): from 29 s (1 face) to 4.2 min (12 faces) on 16 vCPUs (AMD EPYC), summing to 5.7 min.", "r²SCAN relaxation in a fixed cell, 6 runs (cell with vacuum): from 13 s (12 atoms, 64 k-points, 4 steps) to 9.4 min (60 atoms, 12 k-points, 14 steps) on 16 vCPUs (AMD EPYC), summing to 16 min.", "r²SCAN single point, 7 runs: from 31 s (12 atoms, 616 k-points) to 4.4 min (60 atoms, 30 k-points, cell with vacuum) on 16 vCPUs, summing to 10 min.", "r²SCAN single point, 4 runs: from 30 s (6 atoms, 968 k-points) to 2.0 min (6 atoms, 1,210 k-points) on 4 vCPUs (AMD EPYC), summing to 4.8 min.", "Together these used 8.9 vCPU-hours.", "These runs were for 6 cuts of its faces together."]}}